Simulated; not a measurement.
{"formula": "ScHfPd2", "space_group": "P4/mmm", "property": "orbital make-up of the electronic states", "method": {"name": "r²SCAN, with Löwdin's projections of the states", "program": "our DFT code", "known_error": "In our tests on 61 crystals, our DFT code and VASP agreed within 0.05 eV on a centre and 1 point on a share nine times in ten, but another choice of orbitals often changes a share by 10 to 60% of itself, and typically moves a centre by 0.1 eV, or by 0.3 for an early metal's d and 0.7 for a metal's p."}, "notes": ["Our DFT code projects the states on free atoms' orbitals, made orthogonal by Löwdin's method, and our own script averages over energy, so counts and shares are approximate.", "A shell's centre is the mean energy of the middle 80% of its filled states, over all its element's atoms, and its marks are the means around their 10% and 90% points. Its count includes its share of the bonds, so a formally empty shell has one too.", "Energies are from the Fermi level, and states are counted down to −12 eV, or −17 for Sc 3d and Hf 5d. A shell may have gaps between its marks, so its centre is a mean and needn't be a level. Weight in a distant band can pull a mark far out, and the centre too.", "Densities of states are of both spins, and are converged to about 5%, except beside narrow peaks and in dips. Those at the Fermi level are averaged over about 0.1 eV, so beside a steep edge they take in its tail.", "The rest of the states lies in shells that aren't named, such as most elements' outer s, or in no orbital, as between the atoms. Most metals' empty p shells aren't projected on, so their neighbours' counts and shares take in part of that weight.", "The d shell of Sc is wide enough to take in part of the neighbours' states, so its weight in the filled states and at the Fermi level can be too high.", "These states are calculated without spin–orbit coupling, which would split Hf 5d."], "structure": {"cell": {"a": 4.71, "c": 3.249}, "sites": [["Sc", "1a", 0, 0, 0], ["Hf", "1c", 0.5, 0.5, 0], ["Pd", "2e", 0, 0.5, 0.5]], "relaxed_in": "r²SCAN", "starting_structure": "a calculated one from the Alexandria database"}, "values": {"filled_shells": {"Sc 3d": {"electrons_per_atom": 1.7, "centre_eV": -2.54, "lower_mark_eV": -4.8, "upper_mark_eV": -0.3}, "Hf 5d": {"electrons_per_atom": 2.9, "centre_eV": -2.71, "lower_mark_eV": -5.0, "upper_mark_eV": -0.3}, "Pd 4d": {"electrons_per_atom": 9.2, "centre_eV": -3.91, "lower_mark_eV": -4.9, "upper_mark_eV": -2.6}}, "states_at_the_fermi_level_per_eV_per_atom": 0.79, "mean_states_per_eV_per_atom_in_ranges_from_the_fermi_level": {"−1.5 to 0 eV": 0.55, "−0.3 to 0 eV": 0.72, "0 to 0.3 eV": 0.86, "0 to 1.5 eV": 1.1}, "shares_at_the_fermi_level_percent": {"Hf 5d": 38, "Sc 3d": 25, "Pd 4d": 16, "the rest": 21}, "states_at_the_fermi_level_per_eV_per_atom_of_its_element": {"Sc 3d": 0.8, "Hf 5d": 1.19, "Pd 4d": 0.25}}, "ground_state": {"method": "r²SCAN", "program": "our DFT code", "energy_above_hull_meV_per_atom": 45, "magnetic_order": "none"}, "notes_on_the_results": {"notes": ["Within 1.5 eV of the Fermi level the density of states, per eV and atom and averaged over about 0.1 eV, is highest (1.64) at +0.85 eV. It stays above half of that from +0.08 to +1.13 eV. Within 1.5 eV of the Fermi level it is lowest (0.34) at −1.45 eV."]}, "run_times": {"this_property": ["Our DFT code, r²SCAN single point with density of states (4 atoms, 704 k-points, 3,920-point k-mesh for the density of states): 25 s on 4 vCPUs (AMD EPYC)."]}}